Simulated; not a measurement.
{"formula": "CaO3", "space_group": "Aea2", "property": "vacancy", "of": {"defect": "O vacancy", "site": ["O", "4a", 0, 0, 0.468], "charge": 0}, "method": {"name": "r²SCAN supercell, relaxed in a fixed cell", "program": "dft", "known_error": "In 25 pure metals the vacancy's energy was 0.3 eV from the measured one on average and up to 1.1 eV off, and O's in twelve oxides 0.8 eV and up to 1.9; no alloy or metallic compound was checked, and of magnetic compounds only two oxides, whose O vacancies were 0.3 and 0.9 eV too high."}, "notes": ["It is in a supercell of 64 atoms that repeats every 10.0 Å.", "Only the neutral defect was calculated, though in a crystal with a gap a charged one may cost less.", "An element's sites are numbered in the order in which the structure lists them.", "The remaining notes are on the crystal's structure and ground state.", "The gap in r²SCAN is typically 20 to 30% too narrow, by our tests."], "caution": "Some of these results are doubtful; see the notes after them.", "structure": {"cell": {"a": 5.656, "b": 6.08, "c": 5.607}, "sites": [["Ca", "4a", 0, 0, 0], ["O", "4a", 0, 0, 0.468], ["O", "8b", 0.1319, 0.1465, 0.6217]], "relaxed_in": "r²SCAN", "starting_structure": "a calculated one from the Open Quantum Materials Database"}, "values": {"formation_energy_with_its_atom_put_in_its_element_eV": 0.28, "element_as": "O₂ molecules", "change_of_net_moment_muB": 0.0}, "ground_state": {"method": "r²SCAN", "program": "dft", "energy_above_hull_meV_per_atom": 89, "magnetic_order": "none"}, "notes_on_the_results": {"notes": ["Of the sites that DFT relaxed, the cheapest is O1. With no atom moved, it would take 1.98 eV in a run without spin, and perhaps far less with spin. In the unrelaxed cell, electrons or holes crowd the bands, for which our own rough estimate has taken 0.13 eV off. Without such corrections, relaxing gains 1.84 eV.", "Relaxing moves the nearest atoms: 2 O by 0.39 Å inwards. The distances that shorten by 0.4 Å or more, to under 3.6 Å, are 1 O–O from 2.32 to 1.50 Å and 2 Ca–O from 4.06 to 3.55 Å.", "The crystal's gap in r²SCAN is 3.01 eV, and the vacancy leaves no level deep in it, and no free electrons or holes.", "One Ca lies 6.2 Å away, about as far as the supercell reaches, yet its bond to one O, which is 4.2 Å from the defect, goes from 2.83 to 2.94 Å. So the distortion may be that of the defect and its copies together, and a lone one's may differ. A learned potential (PET-OMat) gave DFT its first guesses, and found no other low minimum by pushing the atoms around this vacancy. From the undistorted crystal, DFT reached the same energy. Also relaxed: O2, at the same energy (its largest move is O's 1.05 Å and its shortest new contact is Ca–O at 2.33 Å).", "The crystal lies above a mixture that has elemental O, so O's chemical potential in it may be above the element's, which would raise the energy by as much."]}, "run_times": {"this_property": ["The learned potential PET-OMat, relaxations of a supercell with a vacancy (63 atoms, 2 defect positions): 36 s on 16 vCPUs (AMD EPYC).", "r²SCAN relaxation in a fixed cell, 5 runs (2×2×2 k-mesh): from 22 s (63 atoms, 5 steps) to 35 s (63 atoms, 9 steps) on 16 vCPUs (Intel Xeon), summing to 2.4 min.", "r²SCAN single point, 11 runs (63 atoms): from 15 s (2×2×2 k-mesh) to 49 s (3×3×3 k-mesh) on 16 vCPUs (Intel Xeon), summing to 5.0 min.", "r²SCAN single point, 3 runs: from 6 s (8 atoms, 64 k-points) to 42 s (63 atoms, 2×2×2 k-mesh) on 4 vCPUs (Intel Xeon), summing to 58 s.", "Together these used 2.2 vCPU-hours.", "Its runs, timed or not, include those on the perfect crystal, but not any shared ones behind its element's energy."]}}